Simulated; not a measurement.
{"formula": "Cu2MnSnSeS3", "space_group": "Cm", "property": "Mössbauer parameters", "of": {"nucleus": "119Sn"}, "method": {"name": "r²SCAN", "program": "dft", "known_error": "In our tests its isomer shifts missed 27 measured ones by 0.12 mm/s on average, and its splittings were typically a quarter off, and too large for tin(II)."}, "notes": ["The parameters are for atoms at rest. Velocities are for the γ ray of 23.87 keV. The splitting has the sign of eQVzz, for the excited level's tabulated quadrupole moment Q of −132 mb (Stone, IAEA, INDC(NDS)-0833, 2021).", "The hyperfine field rests on the calculated magnetic order, leaves out its orbital and dipolar parts, and isn't given as a value. At Sb in Pd₂MnSb it was 15% too large (Phys. Rev. C 13, OSTI 7362589).", "The isomer shift is against CaSnO₃ or SnO₂, from the density at the nucleus by a straight line that is fitted to the measured shifts of 27 sites. How well it ranks similar crystals hasn't been tested.", "Spin–orbit coupling is left out, which can move the gradients at and beside Sn. In our tests it moved some heavy elements' by next to nothing, and Bi's in Bi₂Se₃ by over half.", "The gradients are those of the magnetic state, whose order, uneven filling of the orbitals or slight distortion can give a site a gradient or an asymmetry that the structure's symmetry forbids.", "The remaining notes are on the crystal's structure and ground state.", "r²SCAN can choose the wrong magnetic order, or give one to a crystal that really has none."], "caution": "The crystal's structure or ground state is in some doubt; see the notes after the results.", "values": {"sites": {"Sn": {"isomer_shift_mm_per_s": 1.71, "quadrupole_splitting_mm_per_s": 0.15, "Vzz_1e21_V_per_m2": -1.76, "asymmetry": 0.28, "Vzz_axis": "towards a neighbouring Se", "contact_hyperfine_field_T": null}}}, "structure": {"cell": {"a": 7.853, "b": 7.848, "c": 6.73, "beta": 125.52}, "sites": [["Cu", "4b", 0, 0.2354, 0], ["Mn", "2a", 0.4947, 0, 0.4724], ["Sn", "2a", 0.9895, 0, 0.4861], ["Se", "2a", 0.3872, 0, 0.7625], ["S", "2a", 0.8722, 0, 0.7526], ["S", "4b", 0.3579, 0.2505, 0.2166]], "relaxed_in": "r²SCAN", "starting_structure": "a calculated one from the Open Quantum Materials Database"}, "ground_state": {"method": "r²SCAN", "program": "dft", "energy_above_hull_meV_per_atom": 20, "magnetic_order": "antiferromagnetic"}, "notes_on_the_results": {"notes": ["At Sn the calculation gives a contact hyperfine field of size 0.2 T.", "By Löwdin's projections, Sn's valence shell holds 1.27 s and 1.98 p electrons, of which the p orbital along the axis of Vzz holds 0.68 electrons, and the two across it 0.65 each on average. These counts move charge from anions to cations, so they compare only between sites with like neighbours, and to about 0.03 electron. In our tests an imbalance of under 0.2 electron followed the gradient poorly. In a few test crystals an s electron was worth about +3.6 mm/s of shift, and a p electron −0.4.", "The remaining notes are on the crystal's structure and ground state.", "Without a U, the gap in r²SCAN of a compound with moments on an open d shell can be several times too narrow."]}, "run_times": {"this_property": ["r²SCAN single point with electric field gradients (16 atoms, 126 k-points, spin-polarised): 99 s on 16 vCPUs (AMD EPYC).", "r²SCAN single point (16 atoms, 126 k-points, spin-polarised): 2.0 min on 16 vCPUs (AMD EPYC).", "Together these used 58 vCPU-minutes."]}}